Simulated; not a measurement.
{"formula": "GaN", "space_group": "F-43m", "property": "the electronic and static permittivities, Born charges and optical vibrations at Γ", "method": {"name": "the dielectric response, starting from the crystal as relaxed in r²SCAN+rVV10", "program": "our DFT code", "run_in": "r²SCAN+rVV10", "as_run": ["Our DFT code calculated the response to a field by perturbation theory in r²SCAN, and the vibrations at Γ from displacements in r²SCAN+rVV10, for the relaxed crystal."], "by_quantity": ["birefringence: r²SCAN, of the electrons alone, at long wavelengths; in size", "electronic permittivity: r²SCAN", "refractive index: r²SCAN, of the electrons alone, at long wavelengths"], "in_general": "Perturbation theory gives the electronic permittivity and, except in most magnets, the Born charges. Where it can't take the ground state's functional, another stands in. Harmonic vibrations give the ions' part. Against measurements, r²SCAN's electronic permittivity was typically 5% off (HSE06's 2%), at worst 31% high or 66% low, and the top frequency 3%. Across 120 crystals, r²SCAN's static permittivity was typically 4% off below 20, and 21% above. Our DFT code gives the electrons' response and force constants. A repeat uses VASP. Our own scripts take slopes where runs give only forces or Berry phases, impose symmetry and sum rules, find the modes, and apply Gonze and Lee's formulas."}, "notes": ["Our DFT code calculated the response to a field by perturbation theory in r²SCAN, and the vibrations at Γ from displacements in r²SCAN+rVV10, for the relaxed crystal."], "values": {"electronic_permittivity": "5.47 (in r²SCAN)", "static_permittivity": 9.8, "refractive_index": "2.34 (in r²SCAN)", "birefringence": "0 (in r²SCAN)", "lowest_optical_vibration_at_Γ_in_cm⁻¹": 552, "highest_vibration_at_Γ_without_the_longitudinal_shift_in_cm⁻¹": 552, "highest_vibration_at_Γ_with_the_longitudinal_shift_in_cm⁻¹": 740}, "structure": {"cell": {"a": 4.488}, "sites": [["Ga", "4a", 0, 0, 0], ["N", "4c", 0.25, 0.25, 0.25]], "relaxed_in": "r²SCAN+rVV10", "starting_structure": "a calculated one from the Open Quantum Materials Database"}, "notes_on_the_results": {"notes": ["Electronic permittivity ε∞, with the ions held: 5.47. Well below the gap and above the vibrations, the mean gives a refractive index of 2.340.", "Born charges in e, as means over directions: Ga +2.67, N −2.67.", "Static permittivity, with the ions free and the cell held: 9.85. The ions' part comes from the vibration at 552 cm⁻¹, whose kinetic energy is 83% N and 17% Ga.", "Optical vibrations at Γ, without the longitudinal shift, in cm⁻¹: 552* (×3). Those marked * are infrared-active. With the field that a long polar wave brings, the highest frequency in any direction is 740 cm⁻¹."]}, "run_times": {"this_calculation": ["Our DFT code, r²SCAN+rVV10 finite-difference Γ-point phonons with their ground state (2 atoms, 9×9×9 k-mesh): 13 s on 4 vCPUs (AMD EPYC).", "Our DFT code, r²SCAN DFPT permittivity and Born charges with their ground state (2 atoms, 9×9×9 k-mesh, 10×10×10 k-mesh for the field's response in a reduced basis): 26 s on 4 vCPUs (AMD EPYC).", "Together these used 2.6 vCPU-minutes."]}}